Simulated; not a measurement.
{"formula": "La2In5Ge", "space_group": "Pbam", "property": "relaxed structure and formation energy", "method": {"name": "r²SCAN", "program": "dft", "known_error": "On alloys and other crystals with few anions or none in our tests, it missed measured formation enthalpies by 0.05 eV per atom and volumes by 1.5% on average. Its competing phases and elements may have used any of our builds. Put on one zero, their energies agreed within 0.13 meV per atom in nine of ten, but about one magnetic run in fifty ended in another state."}, "notes": ["A learned potential took the relaxation's first steps, and DFT finished it. No distortion of lower symmetry was looked for, except any that an order of spins or orbitals brings, so the crystal may be unstable against one.", "The hull is built from a list of measured and predicted phases of these elements, in the same method. Most of those were relaxed by a learned potential and then loosely by DFT, which in a few left the potential's cell as it was.", "The states at the Fermi level are averaged over about 0.1 eV.", "A label such as In1 counts that element's sites, in the structure's order.", "The formation energy is relative to double hcp La, tetragonal In and diamond Ge.", "Our list of phases has no other structure of this formula, so none was compared."], "values": {"formation_energy_eV_per_atom": -0.565, "energy_above_hull_meV_per_atom": 29, "cohesive_energy_eV_per_atom": 3.53, "band_gap_eV": 0.0, "states_at_fermi_level_per_eV_per_atom": 0.42, "unenhanced_sommerfeld_coefficient_mJ_per_K2_per_mol_of_atoms": 0.98, "density_g_per_cm3": 7.31, "volume_Å3_per_atom": 26.24, "magnetic_order": "none", "dimensions_of_bonding": 3, "is_polar": false, "nearest_neighbours_Å": {"La–Ge": 3.16, "In–In": 3.26}, "neighbours": {"La": "2 Ge at 3.16 Å and 10 In at 3.35 to 3.40 Å [cuboctahedron]", "In1": "6 In (4 at 3.27 and 2 at 3.40 Å), 2 Ge at 3.37 Å and 4 La at 3.37 Å [cuboctahedron]", "In2": "6 In (2 at 3.26, 2 at 3.27 and 2 at 3.30 Å), 4 La at 3.35 to 3.40 Å and 2 Ge at 3.47 Å [cuboctahedron]", "In3": "7 In at 3.26 to 3.40 Å, 1 Ge at 3.34 Å and 4 La (2 at 3.37 and 2 at 3.40 Å) [cuboctahedron]", "Ge": "4 La at 3.16 Å and 8 In (2 at 3.34, 2 at 3.37 and 4 at 3.47 Å) [cuboctahedron]"}, "lowest_mixture_of_other_formulas": [{"formula": "LaIn3", "space_group": "P6_3/mmc", "share_of_atoms": 0.833, "formation_energy_eV_per_atom": -0.598, "structure_is_by_analogy": true}, {"formula": "La6Ge11", "space_group": "P2_1/c", "share_of_atoms": 0.118, "formation_energy_eV_per_atom": -0.808, "structure_is_from": "the Materials Project"}, {"formula": "Ge", "share_of_atoms": 0.049}], "energy_above_that_mixture_meV_per_atom": 29}, "structure": {"cell": {"a": 6.742, "b": 13.458, "c": 4.627}, "sites": [["La", "4g", 0.2188, 0.384, 0], ["In", "2b", 0, 0, 0.5], ["In", "4g", 0.2207, 0.1312, 0], ["In", "4h", 0.0309, 0.7477, 0.5], ["Ge", "2d", 0, 0.5, 0.5]], "relaxed_in": "r²SCAN", "before_relaxation": {"source": "a guess, made by putting other elements into a known structure and scaling its cell", "space_group": "Pbam", "cell": {"a": 6.751, "b": 13.41, "c": 4.605}, "sites": [["La", "4g", 0.2169, 0.3846, 0], ["In", "2b", 0, 0, 0.5], ["In", "4g", 0.2227, 0.1306, 0], ["In", "4h", 0.0311, 0.7487, 0.5], ["Ge", "2d", 0, 0.5, 0.5]]}}, "notes_on_the_results": {"notes": ["No lower state came from starting with parallel or opposed spins."]}, "run_times": {"relaxation_and_ground_state": ["The learned potential PET-MAD, first guess at the structure, which DFT may not use (16 atoms): 12 s on 4 vCPUs (AMD EPYC).", "r²SCAN single point, 3 runs (16 atoms): from 21 s (108 k-points, light settings) to 45 s (80 k-points, light settings) on 4 vCPUs (Intel Xeon), summing to 1.7 min.", "r²SCAN single point, 8 runs: from 18 s (16 atoms, 216 k-points) to 37 s (32 atoms, 54 k-points, spin-polarised, light settings) on 16 vCPUs (Intel Xeon), summing to 3.2 min.", "r²SCAN relaxation, 2 runs (16 atoms): 24 s (96 k-points, 4 steps) and 38 s (216 k-points, 3 steps) on 16 vCPUs (Intel Xeon).", "r²SCAN single point with band energies (16 atoms, 96 k-points, bands at 107 k-points): 35 s on 16 vCPUs (Intel Xeon).", "Together these used 85 vCPU-minutes."]}}